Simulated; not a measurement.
{"formula": "V4O5F7", "space_group": "P1", "property": "altermagnetism and spin splitting", "method": {"name": "r²SCAN+U (U = 1 eV on V)", "program": "dft", "known_error": "Its classing of a given order agreed with a second analysis for all 137 antiferromagnets in our tests, so it is as sure as the calculated order and structure."}, "notes": ["The remaining notes are on the crystal's structure and ground state.", "In our tests on five chlorides and bromides, the gap in r²SCAN with a U was up to 1.5 eV too narrow. We have tested no fluoride, whose gap may be several eV too narrow.", "r²SCAN+U can choose the wrong magnetic order, or give one to a crystal that really has none.", "A U can give moments to a compound with one d electron that really has none, as it does the metal SrVO₃, and VO₂, whose ions really pair."], "structure": {"cell": {"a": 5.102, "b": 5.274, "c": 8.933, "alpha": 73.21, "beta": 89.77, "gamma": 61.08}, "sites": [["V", "1a", 0, 0, 0], ["V", "1a", 0.204, 0.5709, 0.7536], ["V", "1a", 0.5057, 0.0669, 0.4999], ["V", "1a", 0.7806, 0.517, 0.2591], ["O", "1a", 0.132, 0.2862, 0.3465], ["O", "1a", 0.1993, 0.8127, 0.8826], ["O", "1a", 0.621, 0.3055, 0.4121], ["O", "1a", 0.8428, 0.7996, 0.0864], ["O", "1a", 0.8479, 0.7929, 0.6689], ["F", "1a", 0.1609, 0.3019, 0.9322], ["F", "1a", 0.2918, 0.2708, 0.6457], ["F", "1a", 0.3179, 0.8217, 0.168], ["F", "1a", 0.3551, 0.7748, 0.5921], ["F", "1a", 0.6671, 0.3003, 0.8419], ["F", "1a", 0.6976, 0.7981, 0.3767], ["F", "1a", 0.7659, 0.3118, 0.1206]], "relaxed_in": "r²SCAN+U (U = 1 eV on V)", "starting_structure": "a calculated one from the Materials Project"}, "values": {"is_altermagnet": false, "largest_spin_moment_within_a_sphere_μB": 0.78}, "ground_state": {"method": "r²SCAN+U", "program": "dft", "energy_above_hull_meV_per_atom": 5, "magnetic_order": "antiferromagnetic"}, "notes_on_the_results": {"notes": ["In the calculated order, spins are parallel out to 3.54 Å, and opposed in all of the V2–V3 pairs at 3.75 Å and in all of the V3–V4 pairs at 3.83 Å. An element's sites are numbered as they come in the structure. The real crystal's pattern can be another.", "It isn't an altermagnet, since a translation takes one spin's atoms to the other's, which makes the two spins' bands the same at every k-point. None of the orders that were searched is one."]}}